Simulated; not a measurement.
{"formula": "Ba2GaSn2", "space_group": "Amm2", "property": "Bader charges", "method": {"name": "r²SCAN, with Bader's analysis of the density", "program": "our DFT code", "known_error": "In our tests on over 100 crystals, our DFT code's and VASP's mean charges of an element differed by 0.01 e in the median, and by about 0.3 e at most, in perchlorates, where our DFT code's match a calculation with all the electrons."}, "notes": ["Sites are numbered by element in the order of the structure's list, and are given only where an element's atoms differ by 0.05 e or more.", "A Bader charge is not an oxidation state: in a salt it's usually smaller, and in an alloy it also counts how the atoms share the space.", "Our own script averages the atoms' charges, and gives any maximum of the density on a bond between two like atoms of a non-metal or metalloid to those atoms.", "Electrons between the atoms, as in an electride, count as an atom's unless the density has a maximum there.", "The values leave out spin–orbit coupling."], "structure": {"cell": {"a": 5.058, "b": 4.384, "c": 15.554}, "sites": [["Ba", "2a", 0, 0, 0], ["Ba", "2a", 0, 0, 0.2376], ["Ga", "2b", 0.5, 0, 0.4252], ["Sn", "2b", 0.5, 0, 0.608], ["Sn", "2b", 0.5, 0, 0.8278]], "relaxed_in": "r²SCAN", "starting_structure": "a calculated one from the Alexandria database"}, "values": {"mean_charges_e": {"Ba": 1.21, "Ga": -0.56, "Sn": -0.93}, "charges_of_unlike_sites_e": {"Sn1": -1.01, "Sn2": -0.86}, "mean_basin_volumes_Å3": {"Ba": 30.1, "Ga": 28.1, "Sn": 42.0}}, "ground_state": {"method": "r²SCAN", "program": "our DFT code", "energy_above_hull_meV_per_atom": 112, "magnetic_order": "none"}, "run_times": {"this_property": ["Our DFT code, r²SCAN single point with Bader charges (5 atoms, 576 k-points): 33 s on 4 vCPUs (Intel Xeon)."]}}